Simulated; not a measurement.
{"property": "capture of carriers at a defect's level", "host": "β-Ga₂O₃", "formula": "Ga2O3", "space_group": "C2/m", "defect": "C on a site of O next to C on a site of O", "symbol": "C_O–C_O", "level": "(+1/0)", "lies_on": "site 1 of O's 3 kinds (3 Ga at a mean 1.91 Å in the crystal) and site 1 of O's 3 kinds (3 Ga at a mean 1.91 Å in the crystal)", "method": "Every value is calculated by DFT, and not measured, in our plane-wave PAW DFT code. Each is under its method's name: the screened hybrid HSE06; DD-r²SCAN, which is r²SCAN with a share of 1/ε∞ = 0.265 of unscreened exact exchange; the middle-range hybrid HISS; or plain r²SCAN, whose gap is too narrow. The cell has 170 sites, on r²SCAN's lattice, with one mean-value k-point and smooth cutoffs centred on 510 eV (HSE06 and HISS) and 540 eV (DD-r²SCAN and r²SCAN). Each charge's start came from a search of many sites, shapes and spins in r²SCAN and HSE06, on an earlier build. HSE06 relaxed those starts. To find two states that a downhill path joins, one charge's structure is then given the other charge and relaxed. Each method relaxed both states at those spins, and followed each along the line through the minima, with closed shells kept unpolarised. Lower electronic states were searched for at both minima's structures, and not at the other points. The points take a looser SCF tolerance than the default, which moved a test's energy by under 0.2 meV. Where the carrier leaves its orbital on the defect, the difference of the two curves is extended as a straight line. Levels have Kumagai and Oba's correction (Phys. Rev. B 89, 195205), and count from that method's own band edges. The ions beyond the cell are added, as a second vibration that a point charge displaces, to the relaxation energies, Huang–Rhys factors, light, barriers and cross-sections. Cross-sections follow Alkauskas, Yan and Van de Walle (Phys. Rev. B 90, 075202), on each method's anharmonic curves. All take HSE06's electron–phonon coupling with the bands within 26 meV of the edge, uncorrected for the cell's charge, and a point charge's Sommerfeld factor at HSE06's harmonic mean mass. That analysis is by our own code. There is no spin–orbit coupling, dispersion term, vibrational entropy or narrowing of the gap by vibrations.", "lab_check": {"result": "This kind missed most of the marks that were set before it was compared with measurements. Only its levels passed. The figures are HSE06's, mostly for Si, Ge and GaN, and no gate oxide or silicon nitride was checked.", "levels": "Passed in HSE06 and DD-r²SCAN, and missed in the other two. 55 of 57 were found, and missed by 0.13 eV on average (10% of the gap), and by up to 0.67. DD-r²SCAN's missed by 0.13, HISS's by 0.18 and r²SCAN's by 0.28. Differences within a host missed by 0.14 eV, which is 90% of their mean size, though those over 0.2 eV had the right sign in 93% of pairs. The only three in oxides (Ga₂O₃ and ZnO) were all about 0.4 eV too shallow (34 to 71% of their depth). HSE06's gaps of GaN and AlN are 8% too narrow, and the other hybrids' 5 to 16% too wide. Oxides' gaps may be further off.", "relaxation_energies": "Missed. 20 were too large by 0.17 eV on average (53% of the measured mean), as an offset and not a factor, and the other hybrids' were larger still. In GaN about 0.07 eV of that comes from how the measured ones are defined. Changes within a host were good to 28%, and those over 0.1 eV had the right sign in 96% of pairs. Ten phonon energies were 37% too low, largely as they leave out the ions beyond the cell.", "light": "Missed. All 16 energies were too low, by 0.45 eV on average (17%; DD-r²SCAN's missed by 12% and HISS's by 11%) and by up to 1.3 in ZnO, though changes over 0.2 eV within a host all had the right sign. Ten widths in GaN were within 11% on average, but their order was unreliable.", "cross_sections": "Missed badly. 30 of 44 got a value. The 16 that release under three times their relaxation energy were off by a median factor of 10, and by up to 10⁵. The other 14 were off by a median factor of about 6,000, and by up to 10¹⁰ or more, nearly all too low, as were all 7 at attractive centres.", "barriers": "Missed. The cross-sections' own had a value for only 11, which missed by 0.02 eV on average, or as much as their size. Of the 16 classical barriers on the curves, 8 were under 0.1 eV, and the rest were 0.12 to 2.3 eV. So a high barrier or a small cross-section here doesn't show that the real capture is slow."}, "known_error": "A random sample, of 69 levels of 25 defects, was repeated in HSE06 in a cell about twice as large, at one k-point. In gaps over 2 eV the levels moved by 0.3% of the gap on average, the relaxation energies by 1.5% of their mean and the barriers by 5% of theirs. In narrower gaps those were 1.3%, 7% and 27%, the last mostly in a few cases. Cross-sections typically moved under twofold, but at worst by over 10⁵ (in Ge). By the later, fuller set of those repeats, about one in nine distances between the minima, and one in seven Huang–Rhys factors, moved by 10% or more. Searching 26 crossings in all coordinates changed their barriers by about 20% of their mean, and lowered 5 by over 0.1 eV. In a small cell, VASP's HSE06 repeated 172 sums of the two relaxation energies to 0.3% of their mean in the wider gaps, and to 0.5% in the narrower. In one more it ended in another electronic state, and was 55% higher. A barrier that rests on an extended curve is rough. Searching 61 defects again, with three times the random moves, found a lower state at 7 of their 183 stable charges (4%).", "definitions": "Q is the mass-weighted distance along the straight line from the higher charge's minimum (x = 0) to the lower's (x = 1). A charge's relaxation energy is its energy at the other's structure above its own minimum. Its phonon energy is from the cell's curvature along Q about that minimum, and its Huang–Rhys factor counts the phonons in its relaxation. A barrier on the curves is the least classical energy at which the two states meet, with the carrier at its band's edge. Tunnelling or a crossing off the line can make a real activation energy far lower, and a repulsive centre's field adds to it. Marcus's is (released − λ)²/4λ, for the mean relaxation energy λ, where the two are within twofold. A capture is inverted if it releases more than the final charge's relaxation energy. Light's energies are vertical ones, between the level and that band's edge. They're given where they lie in the gap and both charges keep the carrier on the defect, and don't show that it glows. A width is at half height, for a Gaussian. It takes one vibration along the line for all those in the cell, and so is narrower than they would give wherever soft and stiff ones both take part. A cross-section is for direct capture by many phonons alone, into one final structure, and is the coefficient over √(3kT/m), with the density-of-states mass. It leaves out capture through excited or hydrogen-like states, other vibrations, Auger capture and light, so a real one can be far larger. The carrier is taken to be in its band, though many oxides trap holes by themselves. A host's atom between the sites, with an empty site beside it, has sometimes just swung aside by about 1 Å, with its bonds whole. A small v is a vacancy.", "notes_with_values_in_HSE06_unless_they_name_another_method": ["In this host HSE06 traps a hole with no defect, about 0.24 eV from its band's edge. So a defect binds one only by as much as its level is deeper than that.", "Some of these results are doubtful; see the notes after them."], "band_gap_eV": {"HSE06": 4.21, "DD-r²SCAN": 5.54, "HISS": 5.39, "r²SCAN": 3.02}, "level_above_valence_band_eV": {"HSE06": 3.1, "DD-r²SCAN": 3.9, "HISS": 3.74, "r²SCAN": 2.28}, "distance_between_the_minima_u½Å": {"HSE06": 1.65, "DD-r²SCAN": 1.7, "HISS": 1.73, "r²SCAN": 1.6}, "longest_move_of_an_atom_Å": {"HSE06": 0.1, "DD-r²SCAN": 0.11, "HISS": 0.11, "r²SCAN": 0.09}, "part_of_each_relaxation_energy_from_ions_beyond_the_cell_eV": 0.3, "states": [{"charge": 1, "net_spin_μB": 1, "structure_in_HSE06": "One C lies 0.93 Å from a 3-fold site of O, with 1 C at 1.30 Å and 2 Ga at 1.97 to 2.13 Å. One C lies 0.93 Å from a 3-fold site of O, with 1 C at 1.30 Å and 2 Ga at 1.97 to 2.13 Å. Those two atoms are 1.30 Å apart.", "relaxation_energy_eV": {"HSE06": 0.94, "DD-r²SCAN": 0.99, "HISS": 1.02, "r²SCAN": 0.87}, "phonon_energy_meV": {"HSE06": 44, "DD-r²SCAN": 45, "HISS": 45, "r²SCAN": 43}, "Huang_Rhys_factor": {"HSE06": 18.0, "DD-r²SCAN": 19.0, "HISS": 20.0, "r²SCAN": 17.0}}, {"charge": 0, "net_spin_μB": 0, "structure_in_HSE06": "One C lies 0.91 Å from a 3-fold site of O, with 1 C at 1.36 Å and 2 Ga at 1.93 to 2.01 Å. One C lies 0.91 Å from a 3-fold site of O, with 1 C at 1.36 Å and 2 Ga at 1.93 to 2.01 Å. Those two atoms are 1.36 Å apart.", "relaxation_energy_eV": {"HSE06": 0.95, "DD-r²SCAN": 1.01, "HISS": 1.04, "r²SCAN": 0.89}, "phonon_energy_meV": {"HSE06": 46, "DD-r²SCAN": 46, "HISS": 46, "r²SCAN": 45}, "Huang_Rhys_factor": {"HSE06": 18.0, "DD-r²SCAN": 19.0, "HISS": 20.0, "r²SCAN": 17.0}}], "electron_capture": {"reaction": "C_O–C_O(+1) + e⁻ → C_O–C_O(0)", "centre": "attractive", "energy_released_eV": {"HSE06": 1.1, "DD-r²SCAN": 1.64, "HISS": 1.65, "r²SCAN": 0.74}, "barrier_on_the_curves_eV": {"HSE06": 0.01, "HISS": 0.09, "r²SCAN": 0.01}, "Marcus's_barrier_eV": {"HSE06": 0.01, "DD-r²SCAN": 0.1, "HISS": 0.09, "r²SCAN": 0.01}, "emitted_light_eV": {"HSE06": 0.15, "DD-r²SCAN": 0.64, "HISS": 0.61}, "absorbed_light_that_frees_the_carrier_eV": {"HSE06": 2.04, "DD-r²SCAN": 2.63, "HISS": 2.66, "r²SCAN": 1.61}, "direct_multiphonon_cross_section_at_300_K_cm²": {"HSE06": 2.1e-14, "DD-r²SCAN": 2.6e-15, "HISS": 3.4e-15, "r²SCAN": 1.7e-14}, "its_range_among_the_hybrids_in_decades": 0.9, "in_HSE06": {"coupling_eV_per_u½Å": 0.031, "coupling_taken_at": "C_O–C_O(0)", "Sommerfeld_factor_at_300_K": 7.7, "coefficient_at_300_K_cm³_per_s": 4.8e-07, "cross_section_cm²": {"150 K": 4.4e-14, "450 K": 1.3e-14}, "its_activation_energy_near_300_K_eV": -0.03}}, "hole_capture": {"reaction": "C_O–C_O(0) + h⁺ → C_O–C_O(+1)", "centre": "neutral", "energy_released_eV": {"HSE06": 3.1, "DD-r²SCAN": 3.9, "HISS": 3.74, "r²SCAN": 2.28}, "Marcus's_barrier_eV": {"HSE06": 1.23, "DD-r²SCAN": 2.11, "HISS": 1.79, "r²SCAN": 0.56}, "emitted_light_eV": {"HSE06": 2.17, "DD-r²SCAN": 2.91, "HISS": 2.73, "r²SCAN": 1.41}, "its_width_at_0_K_eV": {"HSE06": 0.53, "DD-r²SCAN": 0.55, "HISS": 0.56, "r²SCAN": 0.51}, "absorbed_light_that_frees_the_carrier_eV": {"HSE06": 4.06, "DD-r²SCAN": 4.91, "HISS": 4.78}, "doubts_on_the_cross_section": "In HSE06 the capture releases over three times its relaxation energy, where one vibration gives far too little, and other routes usually take over.", "direct_multiphonon_cross_section_at_300_K_cm²": {"HSE06": "under 1e-24", "DD-r²SCAN": "under 1e-24", "HISS": "under 1e-24", "r²SCAN": 2.1e-22}, "in_HSE06": {"coupling_eV_per_u½Å": 0.0016, "coupling_taken_at": "C_O–C_O(+1)", "Sommerfeld_factor_at_300_K": 1.0}}, "agreement_between_methods": {"the_level_lies": {"in the gap's upper half": "HSE06, DD-r²SCAN, HISS and r²SCAN"}, "the_lower_barrier_on_the_curves_is": {"the electron's": "HSE06, DD-r²SCAN, HISS and r²SCAN"}, "the_electron's_capture_is": {"inverted": "HSE06, DD-r²SCAN and HISS", "not inverted": "r²SCAN"}, "the_hole's_capture_is": {"inverted": "HSE06, DD-r²SCAN, HISS and r²SCAN"}, "range_of_λ_among_the_hybrids_as_percent_of_its_mean": 8}, "atoms_in_HSE06": {"orbital_that_takes_the_carrier": "By Löwdin's projections at x = 0.5 and one k-point, which can make like atoms differ, it has 22% on C2 (mostly p), 22% on C1 (mostly p), 8% on Ga2 (mostly s), 8% on Ga1 (mostly s), 8% on Ga4 (mostly s) and 8% on Ga3 (mostly s), and 1% on the half of the atoms that is furthest from the defect.", "bonds_and_near_distances_that_change_most_Å_from_+1_to_0": ["Ga4–C2 2.133 → 2.013", "Ga3–C1 2.133 → 2.013", "O3–Ga4 2.111 → 2.182", "Ga3–O2 2.111 → 2.181", "O5–Ga4 2.016 → 2.082", "Ga3–O4 2.016 → 2.082"], "columns": "atom | place at x = 0, in Å from the defect's middle | move to x = 1, in Å | moments at x = 0 and 1, in μB | Bader charges likewise", "nearest_atoms": ["C1 | -0.58 0.20 0.20 | -0.04 0.00 0.01 | 0.21 0.00 | -0.76 -0.87", "C2 | 0.58 -0.20 -0.20 | 0.03 0.01 -0.01 | 0.21 0.00 | -0.76 -0.87", "Ga1 | -1.71 0.73 -1.34 | 0.02 0.02 0.04 | 0.09 0.00 | 1.82 1.74", "Ga2 | 1.71 -0.73 1.34 | -0.02 -0.02 -0.04 | 0.09 0.00 | 1.82 1.74", "Ga3 | -1.51 -0.86 1.80 | 0.05 0.03 -0.08 | 0.08 0.00 | 1.94 1.85", "Ga4 | 1.51 0.86 -1.80 | -0.05 -0.03 0.08 | 0.08 0.00 | 1.94 1.85", "O1 | 0.36 -0.80 2.63 | 0.04 0.00 0.04 | 0.03 0.00 | -1.34 -1.35", "O2 | -1.72 0.78 3.11 | 0.01 0.03 0.03 | 0.01 0.00 | -1.34 -1.34", "O3 | 1.72 -0.78 -3.11 | -0.01 -0.03 -0.03 | 0.01 0.00 | -1.34 -1.34", "O4 | -1.72 -2.29 3.21 | 0.01 0.00 -0.02 | 0.00 0.00 | -1.35 -1.35", "O5 | 1.72 2.29 -3.21 | -0.01 0.00 0.02 | 0.00 0.00 | -1.35 -1.35"]}, "curves_in_HSE06": {"columns": "x | Q in u½Å | the cell's energy in eV above its own minimum, of C_O–C_O(+1) | of C_O–C_O(0). Brackets mark a point that the curve leaves out, as one charge's electrons are changing their state there or before it, and a dash one that wasn't obtained.", "points": ["-2.03 | -3.34 | 2.334 | –", "-1.49 | -2.45 | 1.400 | (3.178)", "-0.97 | -1.60 | 0.600 | (2.360)", "-0.47 | -0.77 | 0.140 | 1.396", "0.00 | 0.00 | 0.000 | 0.656", "0.25 | 0.41 | 0.040 | 0.372", "0.50 | 0.82 | 0.160 | 0.167", "0.75 | 1.24 | 0.360 | 0.042", "1.00 | 1.65 | 0.641 | 0.000", "1.46 | 2.40 | 1.367 | 0.144", "1.93 | 3.19 | 2.413 | 0.607", "2.41 | 3.97 | 3.764 | 1.408", "2.90 | 4.78 | 5.471 | 2.611"]}, "host_crystal": {"primitive_cell_Å": ["0.0000 3.0398 0.0000", "-1.3888 0.0000 5.6410", "6.1283 -1.5199 0.0022"], "supercell_matrix": [[-2, -2, -1], [-4, 1, 0], [1, -1, -2]], "nearest_image_Å": 12.6, "means_over_directions_in_r²SCAN": {"optical_permittivity": 3.78, "static_permittivity": 11.0, "mean_longitudinal_optical_phonon_meV": 80}, "masses_of_one_band_and_valley_in_HSE06": {"electron": {"density_of_states": 0.27, "harmonic_mean": 0.27}, "hole": {"density_of_states": 3.7, "harmonic_mean": 3.6}}}, "notes_on_the_results": {"notes_with_values_in_HSE06_unless_they_name_another_method": ["This C_O–C_O(0) lies 0.11 eV above the lowest that was found at that charge, which lies on site 3 of O's 3 kinds (3 Ga at a mean 1.87 Å in the crystal) and site 3 of O's 3 kinds (3 Ga at a mean 1.87 Å in the crystal). The level between the two charges' lowest states, which needs a change of site, is at 2.99 eV from the valence band's edge.", "C_O–C_O(0) is never the lowest charge (a negative U), by at least 0.06 eV: +1 and -1 are equal at 2.93 eV from the valence band's edge, though their lowest states and its own aren't all on one kind of site."]}, "run_times": ["HSE06 relaxation and search for lower electronic states in our DFT code, 4 runs (170 atoms): 23 to 36 s each on one H100.", "HSE06 in our DFT code: both charges' relaxations, the points of both curves, and the searches for lower electronic states (170 atoms): 189 s on one H100.", "HSE06 relaxation of the perfect supercell, and band edges in the primitive cell, in our DFT code (170 atoms): 19 s on one H200.", "HSE06 electron–phonon couplings with the band edges in our DFT code (170 atoms): 157 s on one H100.", "DD-r²SCAN in our DFT code: both charges' relaxations, the points of both curves, and the searches for lower electronic states (170 atoms): 251 s on one H100.", "DD-r²SCAN relaxation of the perfect supercell, and band edges in the primitive cell, in our DFT code (170 atoms): 17 s on one H200.", "HISS in our DFT code: both charges' relaxations, the points of both curves, and the searches for lower electronic states (170 atoms): 260 s on one H100.", "HISS relaxation of the perfect supercell, and band edges in the primitive cell, in our DFT code (170 atoms): 51 s on one H200.", "r²SCAN in our DFT code: both charges' relaxations, the points of both curves, and the searches for lower electronic states (170 atoms): 844 s on 32 vCPUs (Intel Xeon 6975P-C).", "r²SCAN relaxation of the perfect supercell, and band edges in the primitive cell, in our DFT code (170 atoms): 20 s on 32 vCPUs (AMD EPYC)."]}